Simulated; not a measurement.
{"material": "amorphous Y₀.₈B₀.₂O₁.₀₉N₀.₂₇ on GaN", "family": "amorphous insulators on GaN and silicon carbide", "design": {"channel": "GaN", "host": "Y", "guest": "B", "share": 0.2, "nitrogen": 0.2}, "what": "one periodic stack of amorphous Y₀.₈B₀.₂O₁.₀₉N₀.₂₇ and GaN(0001), with two interfaces", "formula": "Ga120Y37B9H18N134O57", "method": "Quenched from the melt with the learned potential PET-MAD, and partly relaxed in r²SCAN with the channel's inner planes held. The barriers use this stack's line-up, HSE06 edges for the channel, and dielectric-dependent PBE0 edges for the vibrating glass. The channel is two mirrored halves, whose backs are capped with hydrogen and face each other across a gap.", "check_against_measurements": {"summary": "Barriers for holes were compared with 18 photoemission values from three groups, mostly of simple oxides on GaN. A change of insulator within one group's values was 0.63 eV off, against 1.03 eV for predicting no change, but among the metal oxides alone it was hardly better than predicting no change. Barriers for electrons failed the same check (1.6 eV off, no better than no change), and oxynitrides, the interface's own dipole and the other properties are unchecked.", "properties": {"barrier for holes": {"bar": "missed, with an error in a change of 0.63 eV, where 0.5 was allowed and predicting no change gives 1.03", "least_change_taken_as_resolved": "0.65 eV"}}, "failed": {"barrier for electrons": "an error in a change of 1.63 eV, against a bar of 0.50 and 1.60 for predicting no change"}}, "known_limit": "Against 12 measured cases on GaN and SiC, ten of this method's conduction edges were within about 0.8 eV, as often high as low. MgO's was about 3 eV too low, and that of an oxide of Al and Ti 1.5 eV too high. So a change in the barrier for electrons between insulators was no better than predicting none.", "caveats": ["By our own rule, a cell is partly crystallised if its cations' strongest Bragg peak is over half a perfect crystal's. Glassy ones have 0.15 to 0.4 of it, and some lie between.", "The hybrid's gaps of these glasses can miss those of real films by about 2 eV either way. Silica's is 9.9 eV against a measured 8.9 (Afanas'ev and Stesmans, 2000), and MgO's barriers on GaN are 2.3 eV for holes and 0.1 for electrons, against a measured 1.2 and 2.8 (Supardan and colleagues, 2019)."], "quench_ps": 13.8, "partly_crystallised": false, "strongest_bragg_peak_of_the_cations": 0.21, "barriers_ev": {"electrons": 1.848, "holes": -0.365}, "r2scan_gap_at_one_k_point_ev": 0.981, "largest_force_left_ev_angstrom": 0.272, "structure_from_learned_potential": {"lattice_angstrom": [[9.567, 5.524, 0.0], [-9.567, 5.524, 0.0], [0.0, 0.0, 46.657]], "sites_fractional": [["Ga", 0.9943, 0.4978, 0.6022], ["Ga", 0.162, 0.8326, 0.6046], ["Ga", 0.0052, 0.9985, 0.5967], ["Ga", 0.1681, 0.3316, 0.6038], ["Ga", 0.3245, 0.6599, 0.6004], ["Ga", 0.3381, 0.1676, 0.6038], ["Ga", 0.5036, 0.5099, 0.6061], ["Ga", 0.6739, 0.8355, 0.602], ["Ga", 0.4988, 0.9909, 0.6024], ["Ga", 0.663, 0.3335, 0.5929], ["Ga", 0.8368, 0.6718, 0.5985], ["Ga", 0.8345, 0.1697, 0.602], ["N", 0.1595, 0.6672, 0.5886], ["N", 0.3324, 0.9974, 0.5899], ["N", 0.1737, 0.17, 0.5883], ["N", 0.3329, 0.4964, 0.5883], ["N", 0.5001, 0.8268, 0.588], ["N", 0.498, 0.338, 0.5884], ["N", 0.6676, 0.6677, 0.5875], ["N", 0.8366, 0.0042, 0.5874], ["N", 0.6636, 0.1642, 0.5881], ["N", 0.8313, 0.5, 0.5867], ["N", 0.0052, 0.8325, 0.5851], ["N", 0.0023, 0.3342, 0.5884], ["Ga", 0.1657, 0.6676, 0.5462], ["Ga", 0.3323, 0.9991, 0.5469], ["Ga", 0.1687, 0.1687, 0.5459], ["Ga", 0.3334, 0.499, 0.5465], ["Ga", 0.5001, 0.8318, 0.546], ["Ga", 0.4969, 0.3344, 0.5455], ["Ga", 0.6655, 0.6663, 0.5459], ["Ga", 0.8328, 1.0, 0.5455], ["Ga", 0.6663, 0.1641, 0.545], ["Ga", 0.8353, 0.5018, 0.5444], ["Ga", 0.0017, 0.8331, 0.5444], ["Ga", 0.0013, 0.3336, 0.5463], ["N", 0.0, 0.5, 0.532], ["N", 0.1667, 0.8333, 0.532], ["N", 0.0, 0.0, 0.532], ["N", 0.1667, 0.3333, 0.532], ["N", 0.3333, 0.6667, 0.532], ["N", 0.3333, 0.1667, 0.532], ["N", 0.5, 0.5, 0.532], ["N", 0.6667, 0.8333, 0.532], ["N", 0.5, 0.0, 0.532], ["N", 0.6667, 0.3333, 0.532], ["N", 0.8333, 0.6667, 0.532], ["N", 0.8333, 0.1667, 0.532], ["Ga", 0.0, 0.5, 0.49], ["Ga", 0.1667, 0.8333, 0.49], ["Ga", 0.0, 0.0, 0.49], ["Ga", 0.1667, 0.3333, 0.49], ["Ga", 0.3333, 0.6667, 0.49], ["Ga", 0.3333, 0.1667, 0.49], ["Ga", 0.5, 0.5, 0.49], ["Ga", 0.6667, 0.8333, 0.49], ["Ga", 0.5, 0.0, 0.49], ["Ga", 0.6667, 0.3333, 0.49], ["Ga", 0.8333, 0.6667, 0.49], ["Ga", 0.8333, 0.1667, 0.49], ["N", 0.1667, 0.6667, 0.4763], ["N", 0.3333, 1.0, 0.4763], ["N", 0.1667, 0.1667, 0.4763], ["N", 0.3333, 0.5, 0.4763], ["N", 0.5, 0.8333, 0.4763], ["N", 0.5, 0.3333, 0.4763], ["N", 0.6667, 0.6667, 0.4763], ["N", 0.8333, 1.0, 0.4763], ["N", 0.6667, 0.1667, 0.4763], ["N", 0.8333, 0.5, 0.4763], ["N", 0.0, 0.8333, 0.4763], ["N", 1.0, 0.3333, 0.4763], ["Ga", 0.1667, 0.6667, 0.4344], ["Ga", 0.3333, 1.0, 0.4344], ["Ga", 0.1667, 0.1667, 0.4344], ["Ga", 0.3333, 0.5, 0.4344], ["Ga", 0.5, 0.8333, 0.4344], ["Ga", 0.5, 0.3333, 0.4344], ["Ga", 0.6667, 0.6667, 0.4344], ["Ga", 0.8333, 1.0, 0.4344], ["Ga", 0.6667, 0.1667, 0.4344], ["Ga", 0.8333, 0.5, 0.4344], ["Ga", 0.0, 0.8333, 0.4344], ["Ga", 1.0, 0.3333, 0.4344], ["N", 0.0, 0.5, 0.4206], ["N", 0.1667, 0.8333, 0.4206], ["N", 0.0, 0.0, 0.4206], ["N", 0.1667, 0.3333, 0.4206], ["N", 0.3333, 0.6667, 0.4206], ["N", 0.3333, 0.1667, 0.4206], ["N", 0.5, 0.5, 0.4206], ["N", 0.6667, 0.8333, 0.4206], ["N", 0.5, 0.0, 0.4206], ["N", 0.6667, 0.3333, 0.4206], ["N", 0.8333, 0.6667, 0.4206], ["N", 0.8333, 0.1667, 0.4206], ["Ga", 0.0, 0.5, 0.3787], ["Ga", 0.1667, 0.8333, 0.3787], ["Ga", 0.0, 0.0, 0.3787], ["Ga", 0.1667, 0.3333, 0.3787], ["Ga", 0.3333, 0.6667, 0.3787], ["Ga", 0.3333, 0.1667, 0.3787], ["Ga", 0.5, 0.5, 0.3787], ["Ga", 0.6667, 0.8333, 0.3787], ["Ga", 0.5, 0.0, 0.3787], ["Ga", 0.6667, 0.3333, 0.3787], ["Ga", 0.8333, 0.6667, 0.3787], ["Ga", 0.8333, 0.1667, 0.3787], ["N", 0.1667, 0.6667, 0.365], ["N", 0.3333, 1.0, 0.365], ["N", 0.1667, 0.1667, 0.365], ["N", 0.3333, 0.5, 0.365], ["N", 0.5, 0.8333, 0.365], ["N", 0.5, 0.3333, 0.365], ["N", 0.6667, 0.6667, 0.365], ["N", 0.8333, 1.0, 0.365], ["N", 0.6667, 0.1667, 0.365], ["N", 0.8333, 0.5, 0.365], ["N", 0.0, 0.8333, 0.365], ["N", 1.0, 0.3333, 0.365], ["H", 0.3333, 1.0, 0.3431], ["H", 0.1667, 0.1667, 0.3431], ["H", 0.3333, 0.5, 0.3431], ["H", 0.5, 0.8333, 0.3431], ["H", 0.6667, 0.6667, 0.3431], ["H", 0.6667, 0.1667, 0.3431], ["H", 0.8333, 0.5, 0.3431], ["H", 0.0, 0.8333, 0.3431], ["H", 1.0, 0.3333, 0.3431], ["Ga", 0.0011, 0.4958, 0.0017], ["Ga", 0.1672, 0.8291, 0.0008], ["Ga", 0.0043, 0.9979, 0.0011], ["Ga", 0.1618, 0.3263, 0.9988], ["Ga", 0.3325, 0.6616, 0.9984], ["Ga", 0.3291, 0.1619, 0.0015], ["Ga", 0.4968, 0.4958, 0.9968], ["Ga", 0.6697, 0.8327, 0.998], ["Ga", 0.4981, 0.997, 0.0016], ["Ga", 0.6646, 0.3304, 0.9992], ["Ga", 0.8325, 0.6645, 0.0023], ["Ga", 0.8321, 0.1678, 0.0033], ["N", 0.1674, 0.6641, 0.0131], ["N", 0.3294, 0.9952, 0.0144], ["N", 0.165, 0.1648, 0.0145], ["N", 0.3304, 0.4943, 0.0125], ["N", 0.5014, 0.8287, 0.0129], ["N", 0.4976, 0.3306, 0.0127], ["N", 0.6649, 0.6639, 0.0124], ["N", 0.8354, 0.9985, 0.0128], ["N", 0.6643, 0.1654, 0.0145], ["N", 0.8334, 0.498, 0.0132], ["N", 0.0002, 0.8294, 0.0149], ["N", 0.0005, 0.332, 0.0159], ["Ga", 0.1675, 0.6665, 0.0557], ["Ga", 0.3328, 0.9995, 0.0562], ["Ga", 0.1665, 0.1673, 0.0561], ["Ga", 0.333, 0.499, 0.0547], ["Ga", 0.5002, 0.8321, 0.0552], ["Ga", 0.4999, 0.3339, 0.0551], ["Ga", 0.6653, 0.6661, 0.0552], ["Ga", 0.8333, 0.9991, 0.0556], ["Ga", 0.6662, 0.1669, 0.0562], ["Ga", 0.8333, 0.4992, 0.0558], ["Ga", 0.0005, 0.8331, 0.0565], ["Ga", 0.0012, 0.3335, 0.0568], ["N", 0.0, 0.5, 0.0694], ["N", 0.1667, 0.8333, 0.0694], ["N", 0.0, 0.0, 0.0694], ["N", 0.1667, 0.3333, 0.0694], ["N", 0.3333, 0.6667, 0.0694], ["N", 0.3333, 0.1667, 0.0694], ["N", 0.5, 0.5, 0.0694], ["N", 0.6667, 0.8333, 0.0694], ["N", 0.5, 0.0, 0.0694], ["N", 0.6667, 0.3333, 0.0694], ["N", 0.8333, 0.6667, 0.0694], ["N", 0.8333, 0.1667, 0.0694], ["Ga", 0.0, 0.5, 0.1113], ["Ga", 0.1667, 0.8333, 0.1113], ["Ga", 0.0, 0.0, 0.1113], ["Ga", 0.1667, 0.3333, 0.1113], ["Ga", 0.3333, 0.6667, 0.1113], ["Ga", 0.3333, 0.1667, 0.1113], ["Ga", 0.5, 0.5, 0.1113], ["Ga", 0.6667, 0.8333, 0.1113], ["Ga", 0.5, 0.0, 0.1113], ["Ga", 0.6667, 0.3333, 0.1113], ["Ga", 0.8333, 0.6667, 0.1113], ["Ga", 0.8333, 0.1667, 0.1113], ["N", 0.1667, 0.6667, 0.1251], ["N", 0.3333, 1.0, 0.1251], ["N", 0.1667, 0.1667, 0.1251], ["N", 0.3333, 0.5, 0.1251], ["N", 0.5, 0.8333, 0.1251], ["N", 0.5, 0.3333, 0.1251], ["N", 0.6667, 0.6667, 0.1251], ["N", 0.8333, 1.0, 0.1251], ["N", 0.6667, 0.1667, 0.1251], ["N", 0.8333, 0.5, 0.1251], ["N", 0.0, 0.8333, 0.1251], ["N", 1.0, 0.3333, 0.1251], ["Ga", 0.1667, 0.6667, 0.167], ["Ga", 0.3333, 1.0, 0.167], ["Ga", 0.1667, 0.1667, 0.167], ["Ga", 0.3333, 0.5, 0.167], ["Ga", 0.5, 0.8333, 0.167], ["Ga", 0.5, 0.3333, 0.167], ["Ga", 0.6667, 0.6667, 0.167], ["Ga", 0.8333, 1.0, 0.167], ["Ga", 0.6667, 0.1667, 0.167], ["Ga", 0.8333, 0.5, 0.167], ["Ga", 0.0, 0.8333, 0.167], ["Ga", 1.0, 0.3333, 0.167], ["N", 0.0, 0.5, 0.1807], ["N", 0.1667, 0.8333, 0.1807], ["N", 0.0, 0.0, 0.1807], ["N", 0.1667, 0.3333, 0.1807], ["N", 0.3333, 0.6667, 0.1807], ["N", 0.3333, 0.1667, 0.1807], ["N", 0.5, 0.5, 0.1807], ["N", 0.6667, 0.8333, 0.1807], ["N", 0.5, 0.0, 0.1807], ["N", 0.6667, 0.3333, 0.1807], ["N", 0.8333, 0.6667, 0.1807], ["N", 0.8333, 0.1667, 0.1807], ["Ga", 0.0, 0.5, 0.2227], ["Ga", 0.1667, 0.8333, 0.2227], ["Ga", 0.0, 0.0, 0.2227], ["Ga", 0.1667, 0.3333, 0.2227], ["Ga", 0.3333, 0.6667, 0.2227], ["Ga", 0.3333, 0.1667, 0.2227], ["Ga", 0.5, 0.5, 0.2227], ["Ga", 0.6667, 0.8333, 0.2227], ["Ga", 0.5, 0.0, 0.2227], ["Ga", 0.6667, 0.3333, 0.2227], ["Ga", 0.8333, 0.6667, 0.2227], ["Ga", 0.8333, 0.1667, 0.2227], ["N", 0.1667, 0.6667, 0.2364], ["N", 0.3333, 1.0, 0.2364], ["N", 0.1667, 0.1667, 0.2364], ["N", 0.3333, 0.5, 0.2364], ["N", 0.5, 0.8333, 0.2364], ["N", 0.5, 0.3333, 0.2364], ["N", 0.6667, 0.6667, 0.2364], ["N", 0.8333, 1.0, 0.2364], ["N", 0.6667, 0.1667, 0.2364], ["N", 0.8333, 0.5, 0.2364], ["N", 0.0, 0.8333, 0.2364], ["N", 1.0, 0.3333, 0.2364], ["H", 0.3333, 1.0, 0.2582], ["H", 0.1667, 0.1667, 0.2582], ["H", 0.3333, 0.5, 0.2582], ["H", 0.5, 0.8333, 0.2582], ["H", 0.6667, 0.6667, 0.2582], ["H", 0.6667, 0.1667, 0.2582], ["H", 0.8333, 0.5, 0.2582], ["H", 0.0, 0.8333, 0.2582], ["H", 1.0, 0.3333, 0.2582], ["Y", 0.7715, 0.9186, 0.8554], ["O", 0.4943, 0.9582, 0.641], ["N", 0.6894, 0.516, 0.8957], ["Y", 0.0895, 0.2167, 0.8671], ["N", 0.2317, 0.4463, 0.8846], ["Y", 0.598, 0.07, 0.7942], ["Y", 0.5487, 0.9517, 0.725], ["O", 0.8624, 0.2061, 0.9634], ["B", 0.0011, 0.8225, 0.959], ["O", 0.4826, 0.1974, 0.769], ["O", 0.7439, 0.9886, 0.8096], ["O", 0.447, 0.9029, 0.765], ["Y", 0.5464, 0.1622, 0.9316], ["O", 0.3285, 0.6615, 0.9589], ["B", 0.9886, 0.8393, 0.6482], ["O", 0.485, 0.9962, 0.9631], ["B", 0.9969, 0.3247, 0.9601], ["O", 0.42, 0.2306, 0.909], ["Y", 0.9485, 0.4109, 0.7982], ["Y", 0.5737, 0.2996, 0.7268], ["Y", 0.593, 0.7003, 0.8025], ["N", 0.1861, 0.5743, 0.8164], ["O", 0.9972, 0.0088, 0.8401], ["O", 0.9538, 0.4688, 0.6408], ["O", 0.1625, 0.3182, 0.6448], ["N", 0.1152, 0.3066, 0.9582], ["O", 0.1554, 0.8746, 0.7899], ["Y", 0.111, 0.8303, 0.6994], ["O", 0.9377, 0.0764, 0.7043], ["O", 0.4966, 0.509, 0.9578], ["O", 0.7151, 0.3115, 0.9013], ["O", 0.7429, 0.0154, 0.7465], ["O", 0.1289, 0.8432, 0.6467], ["Y", 0.9743, 0.098, 0.7995], ["Y", 0.1709, 0.8315, 0.9072], ["Y", 0.8804, 0.0481, 0.9364], ["O", 0.7964, 0.7205, 0.8228], ["O", 0.8242, 0.1686, 0.6414], ["O", 0.2499, 0.1404, 0.8713], ["B", 0.6723, 0.3886, 0.885], ["O", 0.2697, 0.0298, 0.7131], ["Y", 0.3578, 0.3443, 0.6685], ["O", 0.3901, 0.5973, 0.7725], ["O", 0.1715, 0.8073, 0.861], ["O", 0.3769, 0.1837, 0.6433], ["Y", 0.9189, 0.5191, 0.7266], ["Y", 0.862, 0.6625, 0.8641], ["N", 0.7437, 0.4631, 0.6952], ["Y", 0.2514, 0.4155, 0.8005], ["Y", 0.8493, 0.4811, 0.9312], ["Y", 0.2415, 0.067, 0.7622], ["O", 0.7122, 0.2957, 0.8126], ["N", 0.4438, 0.3897, 0.7133], ["B", 0.2777, 0.6888, 0.701], ["B", 0.7532, 0.3734, 0.8379], ["O", 0.4982, 0.6666, 0.9107], ["N", 0.3691, 0.8295, 0.6945], ["Y", 0.8336, 0.8786, 0.7294], ["Y", 0.4982, 0.8413, 0.9357], ["O", 0.3167, 0.5854, 0.6985], ["Y", 0.8872, 0.0308, 0.6606], ["Y", 0.9244, 0.7459, 0.7803], ["O", 0.6729, 0.34, 0.9601], ["Y", 0.4552, 0.5578, 0.867], ["Y", 0.4842, 0.5856, 0.7319], ["Y", 0.6779, 0.6654, 0.9276], ["N", 0.8907, 0.4806, 0.8431], ["O", 0.945, 0.3564, 0.697], ["Y", 0.4738, 0.2719, 0.8133], ["O", 0.9386, 0.8407, 0.678], ["O", 0.6943, 0.8517, 0.9577], ["O", 0.0469, 0.3009, 0.7718], ["N", 0.5317, 0.7586, 0.8458], ["Y", 0.4867, 0.7534, 0.6613], ["O", 0.1345, 0.6373, 0.7059], ["B", 0.1748, 0.0576, 0.9481], ["O", 0.9976, 0.4533, 0.9613], ["O", 0.2892, 0.6363, 0.6391], ["Y", 0.1054, 0.5413, 0.8602], ["O", 0.8223, 0.8062, 0.8928], ["O", 0.8753, 0.7058, 0.6369], ["O", 0.1801, 0.0476, 0.9178], ["O", 0.697, 0.8491, 0.6418], ["O", 0.9486, 0.7415, 0.7314], ["O", 0.3873, 0.9056, 0.9051], ["O", 0.5866, 0.14, 0.6976], ["O", 0.6606, 0.0403, 0.8697], ["Y", 0.1213, 0.4738, 0.6653], ["O", 0.869, 0.7, 0.9596], ["Y", 0.7151, 0.6279, 0.6723], ["Y", 0.9142, 0.218, 0.734], ["N", 0.4275, 0.0397, 0.8252], ["O", 0.2944, 0.1328, 0.9622], ["O", 0.0368, 0.2914, 0.8294], ["O", 0.0093, 0.5979, 0.772], ["N", 0.2425, 0.1862, 0.8017], ["Y", 0.4403, 0.8976, 0.8578], ["B", 0.2948, 0.1494, 0.8984], ["B", 0.7461, 0.0823, 0.8932], ["O", 0.1169, 0.805, 0.9593], ["O", 0.6298, 0.7653, 0.7018], ["O", 0.7986, 0.3254, 0.7513], ["O", 0.0123, 0.971, 0.6354], ["N", 0.888, 0.1117, 0.8914], ["N", 0.028, 0.9672, 0.9594], ["Y", 0.2433, 0.7286, 0.7833], ["O", 0.6952, 0.696, 0.7604], ["N", 0.516, 0.5327, 0.6463], ["Y", 0.395, 0.0278, 0.6703], ["O", 0.6359, 0.3465, 0.8556], ["Y", 0.3069, 0.4828, 0.9333], ["Y", 0.7756, 0.3113, 0.6684], ["Y", 0.1959, 0.9882, 0.8325], ["O", 0.6823, 0.0549, 0.9204], ["O", 0.9904, 0.9678, 0.7652], ["O", 0.4655, 0.4783, 0.822], ["O", 0.0078, 0.6202, 0.9012]]}, "structure_after_r2scan": {"lattice_angstrom": [[9.567, 5.524, 0.0], [-9.567, 5.524, 0.0], [0.0, 0.0, 46.657]], "sites_fractional": [["Ga", 0.9971, 0.5006, 0.6024], ["Ga", 0.1633, 0.8356, 0.6048], ["Ga", 0.006, 0.0018, 0.5964], ["Ga", 0.1703, 0.3361, 0.6039], ["Ga", 0.3294, 0.6648, 0.6014], ["Ga", 0.3378, 0.1698, 0.6035], ["Ga", 0.5063, 0.5118, 0.6056], ["Ga", 0.6754, 0.8386, 0.6021], ["Ga", 0.5001, 0.9941, 0.6026], ["Ga", 0.6642, 0.3354, 0.5931], ["Ga", 0.8382, 0.6747, 0.5986], ["Ga", 0.8362, 0.1727, 0.6025], ["N", 0.163, 0.6701, 0.5889], ["N", 0.3336, 0.9998, 0.5897], ["N", 0.1746, 0.1736, 0.588], ["N", 0.3349, 0.5005, 0.5884], ["N", 0.5023, 0.8308, 0.588], ["N", 0.4989, 0.3387, 0.5879], ["N", 0.6701, 0.6715, 0.5872], ["N", 0.8378, 0.0075, 0.5872], ["N", 0.6655, 0.1666, 0.5881], ["N", 0.8332, 0.5024, 0.587], ["N", 0.007, 0.8356, 0.5849], ["N", 0.0038, 0.3369, 0.5883], ["Ga", 0.1664, 0.6681, 0.5467], ["Ga", 0.3323, 0.9993, 0.5471], ["Ga", 0.169, 0.1695, 0.5461], ["Ga", 0.3335, 0.4997, 0.5468], ["Ga", 0.5002, 0.8322, 0.5463], ["Ga", 0.497, 0.3345, 0.5456], ["Ga", 0.6658, 0.6669, 0.546], ["Ga", 0.8328, 0.0005, 0.5456], ["Ga", 0.6664, 0.1642, 0.5453], ["Ga", 0.8356, 0.5021, 0.5447], ["Ga", 0.002, 0.8334, 0.5445], ["Ga", 0.0015, 0.3338, 0.5465], ["N", 0.0, 0.5, 0.532], ["N", 0.1667, 0.8333, 0.532], ["N", 0.0, 0.0, 0.532], ["N", 0.1667, 0.3333, 0.532], ["N", 0.3333, 0.6667, 0.532], ["N", 0.3333, 0.1667, 0.532], ["N", 0.5, 0.5, 0.532], ["N", 0.6667, 0.8333, 0.532], ["N", 0.5, 0.0, 0.532], ["N", 0.6667, 0.3333, 0.532], ["N", 0.8333, 0.6667, 0.532], ["N", 0.8333, 0.1667, 0.532], ["Ga", 0.0, 0.5, 0.49], ["Ga", 0.1667, 0.8333, 0.49], ["Ga", 0.0, 0.0, 0.49], ["Ga", 0.1667, 0.3333, 0.49], ["Ga", 0.3333, 0.6667, 0.49], ["Ga", 0.3333, 0.1667, 0.49], ["Ga", 0.5, 0.5, 0.49], ["Ga", 0.6667, 0.8333, 0.49], ["Ga", 0.5, 0.0, 0.49], ["Ga", 0.6667, 0.3333, 0.49], ["Ga", 0.8333, 0.6667, 0.49], ["Ga", 0.8333, 0.1667, 0.49], ["N", 0.1667, 0.6667, 0.4763], ["N", 0.3333, 1.0, 0.4763], ["N", 0.1667, 0.1667, 0.4763], ["N", 0.3333, 0.5, 0.4763], ["N", 0.5, 0.8333, 0.4763], ["N", 0.5, 0.3333, 0.4763], ["N", 0.6667, 0.6667, 0.4763], ["N", 0.8333, 1.0, 0.4763], ["N", 0.6667, 0.1667, 0.4763], ["N", 0.8333, 0.5, 0.4763], ["N", 0.0, 0.8333, 0.4763], ["N", 1.0, 0.3333, 0.4763], ["Ga", 0.1667, 0.6667, 0.4344], ["Ga", 0.3333, 1.0, 0.4344], ["Ga", 0.1667, 0.1667, 0.4344], ["Ga", 0.3333, 0.5, 0.4344], ["Ga", 0.5, 0.8333, 0.4344], ["Ga", 0.5, 0.3333, 0.4344], ["Ga", 0.6667, 0.6667, 0.4344], ["Ga", 0.8333, 1.0, 0.4344], ["Ga", 0.6667, 0.1667, 0.4344], ["Ga", 0.8333, 0.5, 0.4344], ["Ga", 0.0, 0.8333, 0.4344], ["Ga", 1.0, 0.3333, 0.4344], ["N", 0.0, 0.5, 0.4206], ["N", 0.1667, 0.8333, 0.4206], ["N", 0.0, 0.0, 0.4206], ["N", 0.1667, 0.3333, 0.4206], ["N", 0.3333, 0.6667, 0.4206], ["N", 0.3333, 0.1667, 0.4206], ["N", 0.5, 0.5, 0.4206], ["N", 0.6667, 0.8333, 0.4206], ["N", 0.5, 0.0, 0.4206], ["N", 0.6667, 0.3333, 0.4206], ["N", 0.8333, 0.6667, 0.4206], ["N", 0.8333, 0.1667, 0.4206], ["Ga", 0.0, 0.5, 0.3787], ["Ga", 0.1667, 0.8333, 0.3787], ["Ga", 0.0, 0.0, 0.3787], ["Ga", 0.1667, 0.3333, 0.3787], ["Ga", 0.3333, 0.6667, 0.3787], ["Ga", 0.3333, 0.1667, 0.3787], ["Ga", 0.5, 0.5, 0.3787], ["Ga", 0.6667, 0.8333, 0.3787], ["Ga", 0.5, 0.0, 0.3787], ["Ga", 0.6667, 0.3333, 0.3787], ["Ga", 0.8333, 0.6667, 0.3787], ["Ga", 0.8333, 0.1667, 0.3787], ["N", 0.1667, 0.6667, 0.365], ["N", 0.3333, 1.0, 0.365], ["N", 0.1667, 0.1667, 0.365], ["N", 0.3333, 0.5, 0.365], ["N", 0.5, 0.8333, 0.365], ["N", 0.5, 0.3333, 0.365], ["N", 0.6667, 0.6667, 0.365], ["N", 0.8333, 1.0, 0.365], ["N", 0.6667, 0.1667, 0.365], ["N", 0.8333, 0.5, 0.365], ["N", 0.0, 0.8333, 0.365], ["N", 1.0, 0.3333, 0.365], ["H", 0.3333, 1.0, 0.3431], ["H", 0.1667, 0.1667, 0.3431], ["H", 0.3333, 0.5, 0.3431], ["H", 0.5, 0.8333, 0.3431], ["H", 0.6667, 0.6667, 0.3431], ["H", 0.6667, 0.1667, 0.3431], ["H", 0.8333, 0.5, 0.3431], ["H", 0.0, 0.8333, 0.3431], ["H", 1.0, 0.3333, 0.3431], ["Ga", 0.0001, 0.4935, 0.0009], ["Ga", 0.1665, 0.8292, 0.0003], ["Ga", 0.004, 0.0006, 0.0002], ["Ga", 0.1637, 0.3287, 0.999], ["Ga", 0.332, 0.6621, 0.9982], ["Ga", 0.3285, 0.1619, 0.0008], ["Ga", 0.4968, 0.4962, 0.9971], ["Ga", 0.6678, 0.833, 0.998], ["Ga", 0.497, 0.9974, 0.0005], ["Ga", 0.6655, 0.3313, 0.9989], ["Ga", 0.833, 0.6659, 0.002], ["Ga", 0.8322, 0.1656, 0.0018], ["N", 0.1657, 0.6634, 0.0129], ["N", 0.3291, 0.9954, 0.0141], ["N", 0.1654, 0.1654, 0.0145], ["N", 0.3317, 0.4963, 0.013], ["N", 0.5002, 0.83, 0.0129], ["N", 0.4976, 0.3301, 0.0126], ["N", 0.6652, 0.6647, 0.0125], ["N", 0.8347, 0.9977, 0.013], ["N", 0.665, 0.1651, 0.0138], ["N", 0.8341, 0.4991, 0.0131], ["N", 0.0007, 0.8315, 0.0146], ["N", 0.9991, 0.3304, 0.0158], ["Ga", 0.1672, 0.6663, 0.0553], ["Ga", 0.3327, 0.9995, 0.0558], ["Ga", 0.1664, 0.1672, 0.0558], ["Ga", 0.3331, 0.4993, 0.0547], ["Ga", 0.5001, 0.8324, 0.0549], ["Ga", 0.4997, 0.3336, 0.0548], ["Ga", 0.6654, 0.6663, 0.055], ["Ga", 0.8334, 0.9993, 0.0553], ["Ga", 0.6665, 0.1668, 0.0556], ["Ga", 0.8335, 0.4995, 0.0555], ["Ga", 0.0005, 0.8336, 0.0561], ["Ga", 0.0007, 0.333, 0.0564], ["N", 0.0, 0.5, 0.0694], ["N", 0.1667, 0.8333, 0.0694], ["N", 0.0, 0.0, 0.0694], ["N", 0.1667, 0.3333, 0.0694], ["N", 0.3333, 0.6667, 0.0694], ["N", 0.3333, 0.1667, 0.0694], ["N", 0.5, 0.5, 0.0694], ["N", 0.6667, 0.8333, 0.0694], ["N", 0.5, 0.0, 0.0694], ["N", 0.6667, 0.3333, 0.0694], ["N", 0.8333, 0.6667, 0.0694], ["N", 0.8333, 0.1667, 0.0694], ["Ga", 0.0, 0.5, 0.1113], ["Ga", 0.1667, 0.8333, 0.1113], ["Ga", 0.0, 0.0, 0.1113], ["Ga", 0.1667, 0.3333, 0.1113], ["Ga", 0.3333, 0.6667, 0.1113], ["Ga", 0.3333, 0.1667, 0.1113], ["Ga", 0.5, 0.5, 0.1113], ["Ga", 0.6667, 0.8333, 0.1113], ["Ga", 0.5, 0.0, 0.1113], ["Ga", 0.6667, 0.3333, 0.1113], ["Ga", 0.8333, 0.6667, 0.1113], ["Ga", 0.8333, 0.1667, 0.1113], ["N", 0.1667, 0.6667, 0.1251], ["N", 0.3333, 1.0, 0.1251], ["N", 0.1667, 0.1667, 0.1251], ["N", 0.3333, 0.5, 0.1251], ["N", 0.5, 0.8333, 0.1251], ["N", 0.5, 0.3333, 0.1251], ["N", 0.6667, 0.6667, 0.1251], ["N", 0.8333, 1.0, 0.1251], ["N", 0.6667, 0.1667, 0.1251], ["N", 0.8333, 0.5, 0.1251], ["N", 0.0, 0.8333, 0.1251], ["N", 1.0, 0.3333, 0.1251], ["Ga", 0.1667, 0.6667, 0.167], ["Ga", 0.3333, 1.0, 0.167], ["Ga", 0.1667, 0.1667, 0.167], ["Ga", 0.3333, 0.5, 0.167], ["Ga", 0.5, 0.8333, 0.167], ["Ga", 0.5, 0.3333, 0.167], ["Ga", 0.6667, 0.6667, 0.167], ["Ga", 0.8333, 1.0, 0.167], ["Ga", 0.6667, 0.1667, 0.167], ["Ga", 0.8333, 0.5, 0.167], ["Ga", 0.0, 0.8333, 0.167], ["Ga", 1.0, 0.3333, 0.167], ["N", 0.0, 0.5, 0.1807], ["N", 0.1667, 0.8333, 0.1807], ["N", 0.0, 0.0, 0.1807], ["N", 0.1667, 0.3333, 0.1807], ["N", 0.3333, 0.6667, 0.1807], ["N", 0.3333, 0.1667, 0.1807], ["N", 0.5, 0.5, 0.1807], ["N", 0.6667, 0.8333, 0.1807], ["N", 0.5, 0.0, 0.1807], ["N", 0.6667, 0.3333, 0.1807], ["N", 0.8333, 0.6667, 0.1807], ["N", 0.8333, 0.1667, 0.1807], ["Ga", 0.0, 0.5, 0.2227], ["Ga", 0.1667, 0.8333, 0.2227], ["Ga", 0.0, 0.0, 0.2227], ["Ga", 0.1667, 0.3333, 0.2227], ["Ga", 0.3333, 0.6667, 0.2227], ["Ga", 0.3333, 0.1667, 0.2227], ["Ga", 0.5, 0.5, 0.2227], ["Ga", 0.6667, 0.8333, 0.2227], ["Ga", 0.5, 0.0, 0.2227], ["Ga", 0.6667, 0.3333, 0.2227], ["Ga", 0.8333, 0.6667, 0.2227], ["Ga", 0.8333, 0.1667, 0.2227], ["N", 0.1667, 0.6667, 0.2364], ["N", 0.3333, 1.0, 0.2364], ["N", 0.1667, 0.1667, 0.2364], ["N", 0.3333, 0.5, 0.2364], ["N", 0.5, 0.8333, 0.2364], ["N", 0.5, 0.3333, 0.2364], ["N", 0.6667, 0.6667, 0.2364], ["N", 0.8333, 1.0, 0.2364], ["N", 0.6667, 0.1667, 0.2364], ["N", 0.8333, 0.5, 0.2364], ["N", 0.0, 0.8333, 0.2364], ["N", 1.0, 0.3333, 0.2364], ["H", 0.3333, 1.0, 0.2582], ["H", 0.1667, 0.1667, 0.2582], ["H", 0.3333, 0.5, 0.2582], ["H", 0.5, 0.8333, 0.2582], ["H", 0.6667, 0.6667, 0.2582], ["H", 0.6667, 0.1667, 0.2582], ["H", 0.8333, 0.5, 0.2582], ["H", 0.0, 0.8333, 0.2582], ["H", 1.0, 0.3333, 0.2582], ["Y", 0.7718, 0.9314, 0.8552], ["O", 0.4973, 0.9676, 0.6413], ["N", 0.7075, 0.5371, 0.8956], ["Y", 0.0902, 0.221, 0.8688], ["N", 0.2361, 0.4432, 0.885], ["Y", 0.5922, 0.0704, 0.7994], ["Y", 0.5194, 0.0007, 0.7325], ["O", 0.868, 0.1929, 0.9622], ["B", 0.0008, 0.828, 0.9593], ["O", 0.4845, 0.1779, 0.7656], ["O", 0.7537, 0.0083, 0.8093], ["O", 0.4503, 0.8924, 0.7719], ["Y", 0.5501, 0.1696, 0.9316], ["O", 0.3283, 0.6633, 0.9591], ["B", 0.9905, 0.8463, 0.6478], ["O", 0.4803, 0.9972, 0.9621], ["B", 0.9976, 0.3174, 0.9599], ["O", 0.4228, 0.2352, 0.9088], ["Y", 0.9339, 0.4147, 0.797], ["Y", 0.5898, 0.33, 0.727], ["Y", 0.5884, 0.703, 0.8027], ["N", 0.2135, 0.6073, 0.8228], ["O", 0.9971, 0.024, 0.8407], ["O", 0.9643, 0.4782, 0.641], ["O", 0.1694, 0.3316, 0.6445], ["N", 0.1243, 0.3147, 0.9591], ["O", 0.1496, 0.8901, 0.7902], ["Y", 0.1112, 0.8423, 0.6993], ["O", 0.9433, 0.0865, 0.7047], ["O", 0.4962, 0.5086, 0.9583], ["O", 0.7143, 0.3212, 0.9008], ["O", 0.7201, 0.0224, 0.7401], ["O", 0.1317, 0.8507, 0.6462], ["Y", 0.9809, 0.1153, 0.8005], ["Y", 0.1584, 0.8244, 0.9079], ["Y", 0.8662, 0.0238, 0.9307], ["O", 0.8011, 0.7328, 0.8218], ["O", 0.829, 0.1765, 0.6418], ["O", 0.2587, 0.1572, 0.8705], ["B", 0.6773, 0.405, 0.8851], ["O", 0.2771, 0.0349, 0.7141], ["Y", 0.3635, 0.3527, 0.6683], ["O", 0.3911, 0.5938, 0.773], ["O", 0.1045, 0.8196, 0.8636], ["O", 0.3713, 0.1858, 0.6429], ["Y", 0.9366, 0.5354, 0.7275], ["Y", 0.875, 0.6739, 0.8606], ["N", 0.7649, 0.4817, 0.6962], ["Y", 0.2534, 0.4298, 0.8024], ["Y", 0.8552, 0.4847, 0.9304], ["Y", 0.2351, 0.0778, 0.762], ["O", 0.6997, 0.3043, 0.8123], ["N", 0.4525, 0.4059, 0.7123], ["B", 0.2914, 0.7093, 0.7022], ["B", 0.746, 0.3851, 0.8375], ["O", 0.4954, 0.6646, 0.9109], ["N", 0.3899, 0.8512, 0.6979], ["Y", 0.8219, 0.8882, 0.7294], ["Y", 0.4916, 0.8397, 0.9347], ["O", 0.3265, 0.6037, 0.6988], ["Y", 0.8926, 0.038, 0.6613], ["Y", 0.9229, 0.7599, 0.7798], ["O", 0.6767, 0.3425, 0.96], ["Y", 0.4581, 0.5608, 0.8676], ["Y", 0.4857, 0.5991, 0.7317], ["Y", 0.6747, 0.6665, 0.929], ["N", 0.8856, 0.4891, 0.8414], ["O", 0.9572, 0.3691, 0.6982], ["Y", 0.4681, 0.2761, 0.815], ["O", 0.9421, 0.8509, 0.6772], ["O", 0.6838, 0.8495, 0.9581], ["O", 0.0402, 0.3106, 0.7732], ["N", 0.5449, 0.7643, 0.8461], ["Y", 0.5004, 0.774, 0.664], ["O", 0.1461, 0.6577, 0.7038], ["B", 0.174, 0.0668, 0.9474], ["O", 0.9895, 0.4427, 0.9615], ["O", 0.3056, 0.6512, 0.6402], ["Y", 0.0907, 0.5115, 0.8611], ["O", 0.8176, 0.8451, 0.9004], ["O", 0.8784, 0.7129, 0.6365], ["O", 0.1781, 0.0628, 0.9168], ["O", 0.7005, 0.8586, 0.6413], ["O", 0.958, 0.7568, 0.7319], ["O", 0.3668, 0.8794, 0.9024], ["O", 0.5868, 0.1723, 0.696], ["O", 0.6509, 0.0456, 0.8675], ["Y", 0.133, 0.4899, 0.6663], ["O", 0.8687, 0.7051, 0.9601], ["Y", 0.7196, 0.6332, 0.673], ["Y", 0.9104, 0.2222, 0.7345], ["N", 0.4136, 0.0316, 0.8274], ["O", 0.2949, 0.1361, 0.9617], ["O", 0.0432, 0.3143, 0.8315], ["O", 0.0128, 0.61, 0.7738], ["N", 0.2449, 0.2003, 0.8009], ["Y", 0.4351, 0.883, 0.8576], ["B", 0.2966, 0.1589, 0.8981], ["B", 0.7376, 0.0934, 0.8912], ["O", 0.1152, 0.8079, 0.9592], ["O", 0.6425, 0.754, 0.6993], ["O", 0.8073, 0.3429, 0.7519], ["O", 0.0144, 0.9783, 0.6348], ["N", 0.8821, 0.1344, 0.8893], ["N", 0.0289, 0.9723, 0.959], ["Y", 0.2422, 0.7471, 0.7885], ["O", 0.6968, 0.7076, 0.7603], ["N", 0.5258, 0.5306, 0.6452], ["Y", 0.4005, 0.0403, 0.6704], ["O", 0.6329, 0.3617, 0.8559], ["Y", 0.306, 0.4825, 0.9331], ["Y", 0.7866, 0.3255, 0.6698], ["Y", 0.1889, 0.9974, 0.8338], ["O", 0.6707, 0.0529, 0.9183], ["O", 0.9847, 0.9849, 0.7646], ["O", 0.466, 0.4817, 0.8223], ["O", 0.0266, 0.6058, 0.902]]}, "definitions": "The barrier for holes is the channel's valence edge less the insulator's, and that for electrons is the insulator's conduction edge less the channel's. By our own rule, the glass's valence edge passes over one filled level for every 20 anions, which in oxides usually puts it 0.2 to 0.7 eV under the highest, and with nitrogen can put it further. Its conduction edge passes over up to as many empty levels that are spread over fewer than ten atoms.", "run_times": ["r²SCAN and HSE06 on the channel's crystal (4 atoms): 11 s on 16 vCPUs (Intel Xeon).", "melt, quench and vibrations of the glass with PET-MAD, 6 runs (104 atoms): 889 to 1,071 s each on 4 vCPUs (Intel Xeon).", "r²SCAN relaxation of the glass in the DFT code, 6 runs (104 atoms): 426 to 1,480 s each on 16 vCPUs (Intel Xeon).", "levels of the glass in the DFT code, once with HSE06 and twice with dielectric-dependent PBE0, 6 runs (104 atoms): 268 to 472 s each on 16 vCPUs (Intel Xeon).", "melt and quench of the insulator on the channel with PET-MAD, 10 runs (285 atoms): 493 to 1,374 s each on 16 vCPUs (AMD EPYC, Intel Xeon).", "r²SCAN relaxation of the stack in the DFT code, 10 runs (375 atoms): 441 to 1,314 s each on 16 vCPUs (Intel Xeon)."]}